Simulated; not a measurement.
{"formula": "PtCrSnO6", "space_group": "P4_2nm", "property": "magnetic ordering temperature, exchange couplings and magnons", "method": {"name": "r²SCAN fit to collinear orders' energies, with a classical Monte Carlo", "program": "The DFT code and UppASD 6.0.2", "known_error": "On insulators in our tests, it came within a quarter of the measured ordering temperature for 8 of 17, and was mostly too high."}, "notes": ["The couplings are from the energies of collinear orders, with the relaxed crystal held. 12 runs were made, in cells of up to 36 atoms. The k-meshes have 50 to 100 points.", "The Curie–Weiss temperature is much rougher than an ordering temperature, and can have the wrong sign where couplings compete.", "A coupling's neighbours are the number of such pairs that an atom of its first site has, on average.", "With the same couplings, quantum spins S would have mean-field and Curie–Weiss temperatures (S + 1)/S times as large as these classical ones.", "For Cr, Mn, Fe and Ni, r²SCAN's couplings are about 1.2 to 2.2 times too strong (judging by Alaei et al., arXiv:2504.15764). Classical spins order too low, which partly hides that in the temperature.", "The values leave out spin–orbit coupling.", "The remaining notes are on the crystal's structure and ground state.", "r²SCAN can choose the wrong magnetic order, or give one to a crystal that really has none."], "caution": "Some of these results are doubtful; see the notes after them.", "values": {"curie_temperature_K": 79, "mean_field_temperature_K": 102, "curie_weiss_temperature_K": 102, "model_keeps_the_order": true, "magnon_bandwidth_meV": 49, "spin_wave_stiffness_meV_Å2": 124, "exchange_stiffness_pJ_per_m": 1.0, "mean_spins_with_what_they_induce_μB": {"Cr": 2.0}, "chief_couplings": [{"pair": "Cr–Cr", "distance_Å": 4.57, "neighbours": 4, "J_meV": 1.59}, {"pair": "Cr–Cr", "distance_Å": 5.67, "neighbours": 4, "J_meV": 4.55}, {"pair": "Cr–Cr", "distance_Å": 6.46, "neighbours": 2, "J_meV": 0.85}]}, "structure": {"cell": {"a": 4.569, "c": 9.321}, "sites": [["Pt", "2a", 0, 0, 0], ["Cr", "2a", 0, 0, 0.3354], ["Sn", "2a", 0, 0, 0.6662], ["O", "4c", 0.185, 0.185, 0.1726], ["O", "4c", 0.2026, 0.2026, 0.8363], ["O", "4c", 0.1931, 0.1931, 0.4937]], "relaxed_in": "r²SCAN", "starting_structure": "a calculated one from the Alexandria database"}, "ground_state": {"method": "r²SCAN", "program": "dft", "energy_above_hull_meV_per_atom": 46, "magnetic_order": "ferromagnetic"}, "notes_on_the_results": {"notes": ["They are fitted to E = −Σ J e·e over pairs of unit vectors, so a positive J favours parallel spins. There are 4 couplings, out to 6.5 Å, which take in those of longer bonds. Of the couplings, 1 is too small to tell from none, and taken as none. The fit misses the energies by 0.34 meV per spin, where those energies span 25 meV per spin. So large a misfit could hide weak couplings that matter, so the results are rough.", "All of one atom's couplings add up to: Cr +26.3 meV.", "In the model this order is stable against every small turn, so no spiral, canting or other order lies lower.", "The magnons are from linear spin-wave theory without anisotropy. Their stiffness is the geometric mean of three principal values that run from 98 to 200 meV Å².", "The remaining notes are on the crystal's structure and ground state.", "Without a U, the gap in r²SCAN of a compound with moments on an open d shell can be several times too narrow."]}, "run_times": {"this_property": ["r²SCAN single point, 2 runs (18 atoms, 100 k-points, spin-polarised): 30 to 36 s each on 4 vCPUs (AMD EPYC).", "r²SCAN single point, 10 runs (36 atoms, spin-polarised): from 18 s (50 k-points) to 63 s (60 k-points) on 16 vCPUs (AMD EPYC), summing to 5.9 min.", "UppASD, classical Heisenberg Monte Carlo temperature scan with the model's ground state and spin waves (2 spins and 10 couplings per cell, supercells of some thousands of spins): 16 s on 16 vCPUs (Intel Xeon).", "Together these used 1.7 vCPU-hours."]}}